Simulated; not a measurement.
{"formula": "PbCe4S8", "space_group": "C2/m", "property": "relaxed structure and formation energy", "method": {"name": "r²SCAN+rVV10", "program": "our DFT code", "known_error": "On compounds with a large volume per atom in our tests, it missed measured formation enthalpies by 0.06 eV per atom and volumes by 1.7% on average. Its competing phases and elements may have used any of our builds. Put on one zero, their energies agreed within 0.13 meV per atom in nine of ten, but about one magnetic run in fifty ended in another state."}, "notes": ["A learned potential took the relaxation's first steps, and DFT finished it. No distortion of lower symmetry was looked for, except any that an order of spins or orbitals brings, so the crystal may be unstable against one.", "The values with spin–orbit coupling rest on a further run, with no atom moved and the spins started along c. All the others leave it out. In our tests on six compounds, our DFT code and VASP differed by 0.01 eV per atom on average in the coupling's effect on the formation energy.", "The hull is built from a list of measured and predicted phases of these elements, in the same method. Most of those were relaxed by a learned potential and then loosely by DFT, which in a few left the potential's cell as it was.", "Without spin–orbit coupling, which lowers free atoms of Tl, Pb, Bi and Po, the cohesive energy is too high.", "The states at the Fermi level are averaged over about 0.1 eV.", "A label such as Ce1 counts that element's sites, in the structure's order.", "The formation energy is relative to fcc Pb, fcc Ce and orthorhombic S₈.", "Our list of phases has no other structure of this formula, so none was compared.", "r²SCAN leaves the 4f electron of trivalent Ce at the Fermi level, which can make an insulator a metal. A partly filled 4f shell has several states in r²SCAN, and a calculation can end in one that is up to 0.1 eV per atom above the lowest.", "r²SCAN+rVV10 can give a metal moments that are too large, or that the real one lacks, and can choose the wrong order.", "The moment on Ce is the spin alone, without the orbital moment, which opposes the spin and is usually larger."], "structure": {"cell": {"a": 13.113, "b": 8.307, "c": 9.531, "beta": 131.4}, "sites": [["Pb", "2a", 0, 0, 0], ["Ce", "4h", 0, 0.2559, 0.5], ["Ce", "4i", 0.2851, 0, 0.0019], ["S", "4i", 0.0017, 0, 0.6915], ["S", "4i", 0.461, 0, 0.6562], ["S", "8j", 0.2277, 0.2247, 0.1696]], "relaxed_in": "r²SCAN+rVV10", "before_relaxation": {"source": "a calculated one from the Alexandria database", "space_group": "C2/m", "cell": {"a": 13.485, "b": 8.339, "c": 9.722, "beta": 132.37}, "sites": [["Pb", "2a", 0, 0, 0], ["Ce", "4h", 0, 0.2554, 0.5], ["Ce", "4i", 0.2817, 0, 0.0026], ["S", "4i", 0.0036, 0, 0.6918], ["S", "4i", 0.4663, 0, 0.6553], ["S", "8j", 0.2289, 0.2253, 0.1666]]}}, "values": {"formation_energy_eV_per_atom": -1.853, "energy_above_hull_meV_per_atom": 156, "cohesive_energy_eV_per_atom": 5.32, "band_gap_eV": 0.0, "states_at_fermi_level_per_eV_per_atom": 1.59, "unenhanced_sommerfeld_coefficient_mJ_per_K2_per_mol_of_atoms": 3.74, "density_g_per_cm3": 4.37, "volume_Å3_per_atom": 29.95, "magnetic_order": "antiferromagnetic", "kind_of_order_is_decided_in_this_method": true, "net_moment_μB_per_formula_unit": 0.0, "formation_energy_with_spin_orbit_eV_per_atom": -1.836, "band_gap_with_spin_orbit_eV": 0.0, "states_at_fermi_level_with_spin_orbit_per_eV_per_atom": 1.58, "dimensions_of_bonding": 3, "is_polar": false, "nearest_neighbours_Å": {"Ce–S": 2.71, "Pb–S": 2.94}, "neighbours": {"Pb": "6 S (4 at 2.94 and 2 at 2.95 Å) [PbS₆ octahedron, angles 79 to 101°]", "Ce1": "6 S (2 at 2.76, 2 at 2.79 and 2 at 2.80 Å) [CeS₆ octahedron, angles 81 to 103°]", "Ce2": "6 S at 2.71 to 2.86 Å [CeS₆ octahedron, angles 81 to 112°]", "S1": "3 Ce (2 at 2.79 and 1 at 2.83 Å) and 1 Pb at 2.95 Å", "S2": "3 Ce (1 at 2.71 and 2 at 2.76 Å)", "S3": "3 Ce (1 at 2.75, 1 at 2.80 and 1 at 2.86 Å) and 1 Pb at 2.94 Å"}, "shortest_distances_of_other_pairs_Å": {"Pb–Ce": 3.73}, "lowest_mixture_of_other_formulas": [{"formula": "Ce3S5", "space_group": "Pnma", "share_of_atoms": 0.615, "formation_energy_eV_per_atom": -2.321, "structure_is_by_analogy": true}, {"formula": "CeS2", "space_group": "P2_1/c", "share_of_atoms": 0.231, "formation_energy_eV_per_atom": -2.07, "structure_is_from": "the Materials Project"}, {"formula": "PbS", "space_group": "Fm-3m", "share_of_atoms": 0.154, "formation_energy_eV_per_atom": -0.671, "structure_is_from": "the Materials Project"}], "energy_above_that_mixture_meV_per_atom": 156}, "notes_on_the_results": {"notes": ["Through its 6 S, Pb shares faces with 2 Ce, and corners with 12 Ce. Through its 6 S, Ce1 shares edges with 6 Ce, and corners with 4 Pb. Through its 6 S, Ce2 shares a face with 1 Pb, edges with 6 Ce, and corners with 2 Pb.", "Any gap is under 0.05 eV, as the valence and conduction bands touch or nearly do."]}, "run_times": {"relaxation_and_ground_state": ["The learned potential PET-MAD, first guess at the structure, which DFT may not use (13 atoms): 12 s on 4 vCPUs (Intel Xeon).", "Our DFT code, r²SCAN+rVV10 single point (13 atoms, 3×3×3 k-mesh, spin-polarised): 19 s on 4 vCPUs (Intel Xeon).", "Our DFT code, r²SCAN+rVV10 single point, 26 runs: from 13 s (13 atoms, 100 k-points, light settings) to 1.9 min (26 atoms, 128 k-points, spin-polarised) on 16 vCPUs (Intel Xeon), summing to 18 min.", "Our DFT code, r²SCAN+rVV10 relaxation, 4 runs (spin-polarised): from 32 s (13 atoms, 100 k-points, 5 steps) to 2.6 min (26 atoms, 128 k-points, 4 steps) on 16 vCPUs (Intel Xeon), summing to 5.3 min.", "Our DFT code, r²SCAN+rVV10 single point, 4 runs (spin-polarised, light settings): from 2.0 min (26 atoms, 50 k-points) to 12 min (26 atoms, 48 k-points) on 16 vCPUs (Intel Xeon), summing to 19 min.", "Our DFT code, r²SCAN+rVV10 single point (26 atoms, 120 k-points, spin-polarised): 12 min on 32 vCPUs (Intel Xeon).", "Our DFT code, r²SCAN+rVV10 relaxation (26 atoms, 48 k-points, spin-polarised, 5 steps): 12 min on 32 vCPUs (Intel Xeon).", "Our DFT code, r²SCAN+rVV10 single point with band energies (26 atoms, 120 k-points, bands at 100 k-points, spin-polarised): 84 s on 16 vCPUs (AMD EPYC).", "Our DFT code, r²SCAN+rVV10 single point with band energies (26 atoms, 120 k-points, bands at 100 k-points, spin-polarised): 8.2 min on 16 vCPUs (Intel Xeon).", "Our DFT code, r²SCAN+rVV10 single point with density of states (26 atoms, 24 k-points, 192-point k-mesh for the density of states, spin-polarised): 76 s on 16 vCPUs (Intel Xeon).", "Our DFT code, r²SCAN+rVV10+SOC single point with density of states (26 atoms, 24 k-points, 192-point k-mesh for the density of states): 34 min on 16 vCPUs (Intel Xeon).", "Together these used 36 vCPU-hours."]}}